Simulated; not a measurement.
{"formula": "PaPuV2O8", "space_group": "P1", "property": "relaxed structure and formation energy", "method": {"name": "r²SCAN+U (U = 1 eV on Pu and 1 eV on V)", "program": "dft", "known_error": "On 18 oxides and halides of Np and Pu in our tests, each left out of the fit of its elements' energies, it missed measured formation enthalpies by 0.04 eV per atom on average, but, partly against estimated enthalpies, it put some halides 0.05 to 0.27 too low."}, "notes": ["A learned potential took the relaxation's first steps, and DFT finished it. No distortion of lower symmetry was looked for, except any that an order of spins or orbitals brings, so the crystal may be unstable against one.", "The values with spin–orbit coupling rest on a further run, with no atom moved and the spins started along c. All the others leave it out.", "The hull is built from a list of measured and predicted phases of these elements, in the same method. Most of those were relaxed by a learned potential and then loosely by DFT, which in a few left the potential's cell as it was.", "The energies of the metals with a U, and of O₂, F₂ and Cl₂, each have a shift that is fitted to measured formation enthalpies.", "The density takes Pu's mass number as 244.", "A label such as V1 counts that element's sites, in the structure's order.", "The formation energy is relative to tetragonal Pa, Pu's fitted energy, V's fitted energy and O₂'s fitted energy.", "Our list of phases has no other structure of this formula, so none was compared.", "Few compounds of Pa have been made, so a missing competing phase is likelier than usual.", "The moments on plutonium are the spins alone, without the orbital moment, which opposes the spin and is usually as large or larger. The real moments on plutonium, and their order, may be quite different, or they may vanish.", "Protactinium and plutonium have no stable isotopes, so this crystal is radioactive.", "The formation energy isn't corrected for spin–orbit coupling.", "In our tests on oxides, the gap in r²SCAN with a U missed measured ones by 0.5 eV on average, and was about as often too wide as too narrow.", "r²SCAN+U can choose the wrong magnetic order, or give one to a crystal that really has none.", "With a U, an order of the d orbitals can distort a crystal far more than it really does."], "caution": "Some of these results are doubtful; see the notes after them.", "values": {"formation_energy_eV_per_atom": -3.18, "energy_above_hull_meV_per_atom": 39, "band_gap_eV": 0.52, "gap_is_direct": false, "least_direct_gap_eV": 0.59, "density_g_per_cm3": 8.27, "volume_Å3_per_atom": 11.8, "magnetic_order": "ferromagnetic", "kind_of_order_is_decided_in_this_method": true, "net_moment_μB_per_formula_unit": 7.0, "band_gap_with_spin_orbit_eV": 0.57, "dimensions_of_bonding": 3, "is_polar": true, "nearest_neighbours_Å": {"V–O": 1.83, "Pa–O": 2.15, "Pu–O": 2.25}, "neighbours": {"Pa": "8 O at 2.15 to 2.51 Å", "Pu": "8 O at 2.25 to 2.44 Å", "V1": "6 O (3 at 1.96, 1 at 1.97 and 2 at 2.17 Å)", "V2": "6 O (4 at 1.83 to 1.88 and 2 at 2.20 to 2.34 Å)", "O1, O2 and O5": "2 V (1 at 1.85 to 1.96 and 1 at 2.17 to 2.34 Å), 1 Pu at 2.35 to 2.39 Å and 1 Pa at 2.26 to 2.51 Å", "O3, O4, O7 and O8": "1 V at 1.83 to 1.96 Å, 1 Pa at 2.15 to 2.32 Å and 1 Pu at 2.25 to 2.33 Å", "O6": "2 V at 1.97 and 2.20 Å, 1 Pa at 2.28 Å and 1 Pu at 2.44 Å"}, "shortest_distances_of_other_pairs_Å": {"V–V": 3.15, "Pa–V": 3.42, "Pu–V": 3.42, "Pa–Pu": 3.62}, "lowest_mixture_of_other_formulas": [{"formula": "PaVO4", "space_group": "P2/c", "share_of_atoms": 0.5, "formation_energy_eV_per_atom": -3.384, "structure_is_from": "our own calculations"}, {"formula": "PuVO4", "space_group": "I4_1/amd", "share_of_atoms": 0.5, "formation_energy_eV_per_atom": -3.053, "structure_is_from": "our own calculations"}], "energy_above_that_mixture_meV_per_atom": 39}, "structure": {"cell": {"a": 4.981, "b": 5.26, "c": 6.397, "alpha": 111.12, "beta": 109.57, "gamma": 97.05}, "sites": [["Pa", "1a", 0, 0, 0], ["Pu", "1a", 0.2311, 0.7248, 0.4616], ["V", "1a", 0.4567, 0.4541, 0.907], ["V", "1a", 0.7699, 0.2675, 0.5447], ["O", "1a", 0.0594, 0.1045, 0.6628], ["O", "1a", 0.1813, 0.6634, 0.8012], ["O", "1a", 0.3082, 0.4104, 0.1428], ["O", "1a", 0.4093, 0.0183, 0.3207], ["O", "1a", 0.6141, 0.5678, 0.6654], ["O", "1a", 0.6262, 0.1407, 0.7904], ["O", "1a", 0.8363, 0.7346, 0.1449], ["O", "1a", 0.903, 0.303, 0.3127]], "relaxed_in": "r²SCAN+U (U = 1 eV on Pu and 1 eV on V)", "before_relaxation": {"source": "a calculated one from the Alexandria database", "space_group": "I-4", "cell": {"a": 5.181, "c": 10.962}, "sites": [["Pa", "2a", 0, 0, 0], ["Pu", "2c", 0, 0.5, 0.25], ["V", "2b", 0, 0, 0.5], ["V", "2d", 0, 0.5, 0.75], ["O", "8g", 0.1796, 0.253, 0.8391], ["O", "8g", 0.1862, 0.7307, 0.4128]]}}, "notes_on_the_results": {"notes": ["The crystal's structure is within 0.1 Å of space group C2.", "The crystal's relaxation began in space group I-4 with 12 atoms in the primitive cell, and didn't keep that symmetry.", "Through its 8 O, Pa shares edges with 4 Pu and 4 V, and corners with 4 V. Through its 8 O, Pu shares edges with 4 Pa and 4 V, and corners with 4 V. Through its 6 O, each V shares edges with 2 Pa, 2 Pu and 2 V, and corners with 2 Pa and 2 Pu.", "Occupations of the f and d shells' natural orbitals, out of 1 for each spin, with U = 1 eV on Pu and 1 eV on V: Pu, majority 0.99 × 3, 0.98, 0.16, 0.14, 0.13 and minority 0.11, 0.08, 0.06, 0.05, 0.04 × 2, 0.03; V1, majority 0.96, 0.93, 0.25, 0.24, 0.16 and minority 0.21 × 2, 0.12, 0.09, 0.07; V2, majority 0.96, 0.34, 0.32, 0.26, 0.24 and minority 0.29, 0.28, 0.20, 0.17, 0.11. These 5f orbitals are found without spin–orbit coupling, which would mix them, so the real states are combinations of them.", "The electrons with a U may settle in several states, and this is the lowest that a search found in this cell. The orbitals with a U have less symmetry than the starting structure, and the atoms were free to follow.", "The band gap is indirect, from the zone-boundary point k = (0.5, 0, −0.5) to the zone-boundary point k = (0.5, 0.5, −0.5). Both edges of the gap belong to the majority spin. The least direct gap within one spin lies at a point near k = (0.47, 0.12, −0.31). Here k is in the reciprocal axes of the conventional cell.", "Spin–orbit coupling changes the gap by at most a third, and on average narrows the direct gaps by under a third of the least one, so the bands are taken not to be inverted by it."]}, "run_times": {"relaxation_and_ground_state": ["The learned potential PET-OMat, first guess at the structure, which DFT may not use (12 atoms): 13 s on 4 vCPUs (AMD EPYC).", "r²SCAN+U single point, 18 runs (12 atoms, spin-polarised): from 1.8 min (75 k-points) to 12 min (256 k-points, light settings) on 4 vCPUs (Intel Xeon), summing to 75 min.", "r²SCAN+U single point, 68 runs (spin-polarised): from 42 s (48 atoms, 12 k-points, light settings) to 21 min (48 atoms, 80 k-points) on 16 vCPUs, summing to 3.3 h.", "r²SCAN+U single point, 4 runs (48 atoms, 40 k-points, spin-polarised, light settings): 7.4 to 21 min each on 32 vCPUs, summing to 65 min.", "r²SCAN+U search for the lowest filling of the orbitals, 3 runs (12 atoms, spin-polarised, light settings): from 1.9 min (3×3×3 k-mesh) to 4.2 min (16 k-points) on 4 vCPUs (Intel Xeon), summing to 9.4 min.", "r²SCAN+U search for the lowest filling of the orbitals (48 atoms, 9 k-points, spin-polarised, light settings): 15 min on 16 vCPUs (Intel Xeon).", "r²SCAN+U relaxation, 9 runs (spin-polarised): from 74 s (12 atoms, 144 k-points, 2 steps) to 44 min (24 atoms, 72 k-points, 26 steps) on 16 vCPUs, summing to 93 min.", "r²SCAN+U relaxation, 2 runs (48 atoms, 80 k-points, spin-polarised): 68 min (8 steps) and 5.0 h (21 steps) on 32 vCPUs.", "r²SCAN+U relaxation, with its SCF unconverged, 2 runs (48 atoms, 80 k-points, spin-polarised): 20 min and 2.3 h (11 steps) on 16 vCPUs.", "r²SCAN+U single point, with its SCF unconverged, 4 runs (48 atoms, 40 k-points, spin-polarised, light settings): 14 to 26 min each on 16 vCPUs (Intel Xeon), summing to 73 min.", "r²SCAN+U single point with band energies, 3 runs (12 atoms, spin-polarised): from 39 s (96 k-points, bands at 21 k-points) to 4.8 min (324 k-points, bands at 477 k-points) on 16 vCPUs (Intel Xeon), summing to 8.0 min.", "r²SCAN+U+SOC single point with band energies, 2 runs (12 atoms, 96 k-points): 7.0 min (bands at 21 k-points) and 22 min (with a search for the band edges over many further k-points) on 16 vCPUs (Intel Xeon).", "Together these used 389 vCPU-hours."]}}